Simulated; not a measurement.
{"material": "MgBr₂ on ZrSe₂, parallel", "series": ["One layer on ZrSe₂, parallel, on a common lattice: the upper layer changes", "MgBr₂ on one layer, parallel, on a common lattice: the lower layer changes"], "method": "Plane-wave PAW DFT in VASP, with static nuclei and a dipole correction, for a free-standing stack. It's relaxed in r²SCAN+rVV10 at 380 eV and 12×12 k-points, and again in each of rev-vdW-DF2, optB86b-vdW and LDA, on that method's own lattice. The layers are strained to one lattice, at which their tensions cancel, so there is no moiré. HSE06-D3(BJ) gives single points on the r²SCAN+rVV10 structures, at 350 eV and 9×9 k-points. Levels are generalised Kohn–Sham ones, on the mesh and the lines of symmetry, or for HSE06 on its mesh and at the main method's edges and valleys. Spin–orbit coupling is left out unless it's named, and starts with spin were tried in r²SCAN+rVV10. Each layer's type of structure is assumed, and it may never have been made in that form. The whole upper layer is shifted along the cell's long diagonal, and at each shift only its mean place in the plane is held. Each stacking keeps its symmetry, which in the hollows is threefold. Barriers and stresses are read from a Fourier series through those energies and slopes. Real bilayers switch by moving their walls, so the barrier gives no coercive field. The FFT grids are set by hand, so that compared runs share them, and VASP warns wherever one is under its accurate size.", "definitions": "In the eclipsed stacking the facing anions lie over each other, and the hollow ones are a third and two thirds of the cell's long diagonal from it. A stacking's letters are its planes' sites from the bottom, with capitals for the anions and a space between layers. Two layers are parallel if the sites run the same way from the first plane of each to its second. The binding energy is against the layers alone on the same lattice, per area of one interface, and a spacing is between the facing planes of atoms. The potential's step is the electrostatic potential in the vacuum above less that below, and so is positive where the dipole points up. An electron's vacuum level is that much higher below than above. The polarisation is the dipole per area, which is ε₀ times the step. The moved electrons are those that cross the middle of a gap as the layers are put together.", "known_errors": ["Against measurements, r²SCAN+rVV10's mean absolute error, as a share of their mean, is 16% for the steps of BN's and four dichalcogenides' parallel stacks of 2 to 6 layers (chiefly Wang et al., arXiv:2108.07659, and Cao et al., arXiv:2407.20303; 14 values, mostly too low; 18% in changes between like cases, with 13 of 16 the right way; mark met); 2.8% for a BN bilayer's steps up to 1.7 GPa (arXiv:2609.30491; 5 values, mostly too high; 13% in changes between like cases, with 10 of 10 the right way; mark met); 6% for the splittings at K between the layers of WSe₂ (2 values; 36% in changes between like cases, with 1 of 1 the right way; mark met); 7% for bilayers' shear modes (10 values, mostly too low; 29% in changes between like cases, with 4 of 4 the right way; mark met); 6% for their breathing modes (7 values, mostly too low; 48% in changes between like cases, with 5 of 5 the right way; mark met); 51% for a shear wall's width in WS₂ (Weston et al., arXiv:1911.12664, who don't define it; 1 value, too high; mark missed); 0.3% for hexagonal layers' lattice constants, against their bulk crystals' (11 values, mostly too high; 2.2% in changes between like cases, with 53 of 53 the right way; mark met); 1.6% for the distances between layers' middles, against their bulk crystals' (13 values, mostly too high; 3.4% in changes between like cases, with 67 of 67 the right way; mark met). The marks are our own, and were set beforehand.", "Barriers and binding energies weren't checked against measurements. In an early sample of these bilayers, the bridge's energy differs from the RPA's by 6% (40 cases, and 30% at worst) in r²SCAN+rVV10, and by 77% (40 cases, mostly above, and 124% at worst) in HSE06-D3(BJ). Neither the RPA nor HSE06-D3(BJ) has its own spacings, on which that energy depends steeply.", "The LDA has no long-range dispersion. Its binding energies in an early sample of bilayers differ from r²SCAN+rVV10's by 34% (144 cases, mostly below, and 50% at worst).", "In an early sample, Quantum ESPRESSO differs from VASP by 7% (47 cases, mostly below, and at worst −9.9 against +1.9 mV) in the step, and 11% (56 cases, mostly below, and 18% at worst) in the bridge's energy. Each such percentage is the sum of the differences' sizes over the sum of the values'. A later case can differ by more than the sample's worst.", "A Janus layer's own step differs between the codes through Quantum ESPRESSO's potentials, which were made for PBE. In one MoSSe layer its step is 11% under VASP's with PseudoDojo's and 5% over with SG15's, while harder potentials move VASP's by under 2%.", "Band edges and gaps weren't checked against measurements. These methods' gaps, HSE06's included, are usually under a free layer's quasiparticle gap."], "layers_from_the_bottom": [{"layer": "ZrSe₂", "structure": "octahedral (T)", "r²SCAN+rVV10": {"own_lattice_constant_A": 3.791, "strain_percent": 0.28, "size_of_its_own_step_V": 0.0}}, {"layer": "MgBr₂", "structure": "octahedral (T)", "r²SCAN+rVV10": {"own_lattice_constant_A": 3.821, "strain_percent": -0.48, "size_of_its_own_step_V": 0.0}}], "symmetry": "The two hollow stackings aren't related by symmetry, so they can differ in energy, and their dipoles needn't be opposite.", "lattice_constant_A": {"r²SCAN+rVV10": 3.802, "rev-vdW-DF2": 3.792, "optB86b-vdW": 3.786, "LDA": 3.726}, "binding_energy_in_the_lower_hollow_meV_per_A2": {"r²SCAN+rVV10": 13.59, "LDA": 9.42}, "stackings": {"first hollow": {"sites": "AbC AbC", "spacing_A": {"r²SCAN+rVV10": 3.215, "rev-vdW-DF2": 3.156, "optB86b-vdW": 3.162, "LDA": 3.016}, "potential's_step_mV": {"r²SCAN+rVV10": 123.4, "rev-vdW-DF2": 146.7, "optB86b-vdW": 144.8, "LDA": 179.1, "HSE06-D3(BJ)": 95.6}, "upward_force_left_on_the_upper_layer_eV_per_A_per_cell": {"HSE06-D3(BJ)": -0.079}, "electrons_moved_up_1e12_per_cm2": {"r²SCAN+rVV10": [-2.85]}, "shear_mode_of_rigid_layers_per_cm": {"r²SCAN+rVV10": 15.6, "optB86b-vdW": 15.9, "LDA": 17.2}, "breathing_mode_of_rigid_layers_per_cm": {"r²SCAN+rVV10": 31.1, "rev-vdW-DF2": 31.6, "optB86b-vdW": 31.5, "LDA": 33.4}, "gap_eV": {"r²SCAN+rVV10": 0.872, "rev-vdW-DF2": 0.487, "optB86b-vdW": 0.478, "LDA": 0.308, "HSE06": 1.235}, "valence_and_conduction_edges_against_the_vacuum_above_eV": {"r²SCAN+rVV10": [-5.908, -5.035], "rev-vdW-DF2": [-5.668, -5.181], "optB86b-vdW": [-5.623, -5.145], "LDA": [-5.546, -5.238], "HSE06": [-6.13, -4.895]}, "their_places": {"r²SCAN+rVV10": ["Γ, with 100% and 0% on the layers from the bottom", "M, with 100% and 0% on the layers from the bottom"], "rev-vdW-DF2 with spin–orbit coupling": ["Γ, with 100% and 0% on the layers from the bottom", "M, with 100% and 0% on the layers from the bottom"], "HSE06": ["Γ, with 100% and 0% on the layers from the bottom", "M, with 100% and 0% on the layers from the bottom"]}}, "second hollow": {"sites": "AbC BcA", "energy_over_the_first_hollow_meV_per_cell": {"r²SCAN+rVV10": 9.19, "LDA": 15.99, "HSE06-D3(BJ)": 15.7}, "spacing_A": {"r²SCAN+rVV10": 3.296, "rev-vdW-DF2": 3.245, "optB86b-vdW": 3.246, "LDA": 3.131}, "potential's_step_mV": {"r²SCAN+rVV10": 73.4, "rev-vdW-DF2": 87.1, "optB86b-vdW": 86.5, "LDA": 91.9, "HSE06-D3(BJ)": 54.2}, "upward_force_left_on_the_upper_layer_eV_per_A_per_cell": {"HSE06-D3(BJ)": -0.075}, "electrons_moved_up_1e12_per_cm2": {"r²SCAN+rVV10": [-1.81]}, "shear_mode_of_rigid_layers_per_cm": {"r²SCAN+rVV10": 12.5, "optB86b-vdW": 12.2, "LDA": 11.8}, "breathing_mode_of_rigid_layers_per_cm": {"r²SCAN+rVV10": 30.4, "rev-vdW-DF2": 31.0, "optB86b-vdW": 31.1, "LDA": 31.5}, "gap_eV": {"r²SCAN+rVV10": 0.865, "rev-vdW-DF2": 0.481, "optB86b-vdW": 0.472, "LDA": 0.298, "HSE06": 1.229}, "valence_and_conduction_edges_against_the_vacuum_above_eV": {"r²SCAN+rVV10": [-5.946, -5.081], "rev-vdW-DF2": [-5.715, -5.234], "optB86b-vdW": [-5.669, -5.197], "LDA": [-5.614, -5.316], "HSE06": [-6.162, -4.932]}, "their_places": {"r²SCAN+rVV10": ["Γ, with 100% and 0% on the layers from the bottom", "M, with 100% and 0% on the layers from the bottom"], "rev-vdW-DF2 with spin–orbit coupling": ["Γ, with 100% and 0% on the layers from the bottom", "M, with 100% and 0% on the layers from the bottom"], "HSE06": ["Γ, with 100% and 0% on the layers from the bottom", "M, with 100% and 0% on the layers from the bottom"]}}, "bridge": {"sites": "midway between the hollows", "energy_over_the_first_hollow_meV_per_cell": {"r²SCAN+rVV10": 16.53, "LDA": 19.84, "HSE06-D3(BJ)": 24.94}, "spacing_A": {"r²SCAN+rVV10": 3.349, "LDA": 3.177}, "potential's_step_mV": {"r²SCAN+rVV10": 101.9, "LDA": 145.8, "HSE06-D3(BJ)": 78.8}, "upward_force_left_on_the_upper_layer_eV_per_A_per_cell": {"HSE06-D3(BJ)": -0.074}}, "eclipsed": {"sites": "AbC CaB", "energy_over_the_first_hollow_meV_per_cell": {"r²SCAN+rVV10": 63.08, "LDA": 57.24, "HSE06-D3(BJ)": 95.86}, "spacing_A": {"r²SCAN+rVV10": 3.823, "rev-vdW-DF2": 3.738, "optB86b-vdW": 3.733, "LDA": 3.652}, "potential's_step_mV": {"r²SCAN+rVV10": 100.2, "rev-vdW-DF2": 135.3, "optB86b-vdW": 135.6, "LDA": 156.4, "HSE06-D3(BJ)": 81.5}, "upward_force_left_on_the_upper_layer_eV_per_A_per_cell": {"HSE06-D3(BJ)": -0.068}}}, "sliding_between_the_hollows": {"change_in_the_step_from_the_first_to_the_second_mV": {"r²SCAN+rVV10": -50.0, "rev-vdW-DF2": -59.5, "optB86b-vdW": -58.3, "LDA": -87.2, "HSE06-D3(BJ)": -41.4}, "half_the_change_in_polarisation_pC_per_m": {"r²SCAN+rVV10": 0.222, "rev-vdW-DF2": 0.264, "optB86b-vdW": 0.258, "LDA": 0.386, "HSE06-D3(BJ)": 0.183}, "methods_agree_on_that_change's_sign": "yes", "methods_agree_on_the_lower_hollow": "yes", "barrier_from_the_lower_hollow_meV_per_cell": {"r²SCAN+rVV10": 16.87, "LDA": 20.94}, "barrier_from_the_lower_hollow_meV_per_A2": {"r²SCAN+rVV10": 1.347, "LDA": 1.741}, "barrier_from_the_higher_hollow_meV_per_cell": {"r²SCAN+rVV10": 7.68, "LDA": 4.95}, "largest_shear_stress_out_of_the_lower_hollow_MPa": {"r²SCAN+rVV10": 281.0, "LDA": 353.0}}, "r²SCAN+rVV10_along_the_long_diagonal": {"shift_from_the_eclipsed_stacking_A": [0.0, 1.098, 2.195, 2.744, 3.293, 3.842, 4.39, 5.488], "energy_meV_per_cell": [63.08, 40.39, 0.0, 8.51, 16.53, 14.25, 9.19, 41.61], "spacing_A": [3.823, 3.58, 3.215, 3.291, 3.349, 3.336, 3.296, 3.594], "potential's_step_mV": [100.2, 109.8, 123.4, 114.6, 101.9, 83.6, 73.4, 98.8]}, "r²SCAN+rVV10_structure_in_the_first_hollow": {"cell_A": [[3.2928, -1.9011, 0.0], [3.2928, 1.9011, 0.0], [0.0, 0.0, 24.0]], "fractional_positions": {"Se": "0.0000 0.0000 0.3051; 0.6667 0.6667 0.4354", "Zr": "0.3333 0.3333 0.3703", "Br": "0.0000 0.0000 0.5694; 0.6667 0.6667 0.6948", "Mg": "0.3333 0.3333 0.6321"}}, "run_times": ["r²SCAN+rVV10 relaxation in VASP, 15 runs (3 to 6 atoms): 53 to 286 s each on 8 vCPUs (AMD EPYC, Intel Xeon).", "r²SCAN+rVV10 relaxation in VASP, 6 runs (6 atoms): 238 to 522 s each on 16 vCPUs (AMD EPYC, Intel Xeon).", "r²SCAN+rVV10 single point and bands in VASP, 2 runs (6 atoms): 192 to 260 s each on 16 vCPUs (AMD EPYC).", "r²SCAN+rVV10 single points in VASP, 2 runs (6 atoms): 322 to 553 s each on 8 vCPUs (AMD EPYC).", "rev-vdW-DF2 relaxation in VASP, 18 runs (3 to 6 atoms): 27 to 484 s each on 8 vCPUs (AMD EPYC, Intel Xeon).", "rev-vdW-DF2 single point and bands in VASP, 2 runs (6 atoms): 126 to 129 s each on 8 vCPUs (AMD EPYC).", "rev-vdW-DF2 single point and bands with spin–orbit coupling in VASP, 2 runs (6 atoms): 460 to 483 s each on 16 vCPUs (AMD EPYC).", "rev-vdW-DF2 single points in VASP, 2 runs (6 atoms): 136 to 233 s each on 8 vCPUs (AMD EPYC).", "optB86b-vdW relaxation in VASP, 18 runs (3 to 6 atoms): 18 to 368 s each on 8 vCPUs (AMD EPYC, Intel Xeon).", "optB86b-vdW single point and bands in VASP, 2 runs (6 atoms): 67 to 133 s each on 8 vCPUs (AMD EPYC).", "optB86b-vdW single points in VASP, 2 runs (6 atoms): 217 to 244 s each on 8 vCPUs (AMD EPYC).", "LDA relaxation in VASP, 18 runs (3 to 6 atoms): 16 to 507 s each on 8 vCPUs (AMD EPYC, Intel Xeon).", "LDA single point and bands in VASP, 2 runs (6 atoms): 72 to 123 s each on 8 vCPUs (AMD EPYC).", "LDA single points in VASP, 2 runs (6 atoms): 115 to 138 s each on 8 vCPUs (AMD EPYC).", "HSE06-D3(BJ) single point in VASP, 4 runs (6 atoms): 756 to 1,569 s each on 32 vCPUs (AMD EPYC, Intel Xeon).", "r²SCAN+rVV10 single points with spin in VASP, 2 runs (6 atoms): 203 to 218 s each on 8 vCPUs (AMD EPYC).", "r²SCAN+rVV10 single points of the layers, together and alone, in VASP, 2 runs (6 atoms): 178 to 256 s each on 8 vCPUs (AMD EPYC, Intel Xeon)."]}